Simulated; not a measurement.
{"material": "amorphous Ge₃₇Te₃₀S₁₉Se₁₄", "nominal_atomic_percent": {"Ge": 37.0, "S": 19.0, "Se": 14.0, "Te": 30.0}, "how_its_cells_were_made": "A learned potential (a NEP) cooled 6 melts of about 100 atoms (starting temperature 1200 K) at 0.7 K/ps, under 0.3 GPa, and another, PET-MAD, annealed them. VASP, in r²SCAN+rVV10 without spin, then relaxed each glass's atoms and volume at 0 K. The melts were cooled under a load, which was chosen to bring six trial glasses near their measured densities. So fast a quench leaves more disorder than a real glass has, and the composition may really crystallise or unmix.", "cell": "Number 1 of 6. One cell's values scatter about the glass's.", "atoms_in_the_cell": {"Ge": 37, "S": 19, "Se": 14, "Te": 30}, "structure": {"method": "A learned potential's quench, last relaxed in r²SCAN+rVV10 by our DFT code.", "cubic_cell_side_angstrom": 14.621, "positions_angstrom": {"Ge": [[2.48, 11.84, 11.16], [5.23, 2.97, 9.77], [5.25, 11.42, 1.51], [2.27, 4.12, 8.23], [6.4, 1.86, 12.74], [3.44, 14.25, 14.02], [8.12, 10.49, 5.03], [11.68, 10.67, 3.49], [6.24, 7.82, 7.08], [14.26, 1.79, 1.92], [14.58, 14.45, 6.22], [9.9, 7.14, 5.93], [12.2, 10.31, 8.01], [5.35, 5.51, 7.22], [6.68, 5.71, 0.45], [3.01, 7.18, 10.92], [3.95, 8.12, 1.12], [2.2, 1.64, 2.05], [0.52, 5.12, 3.27], [11.28, 0.83, 1.9], [5.16, 10.82, 8.96], [2.77, 11.44, 1.57], [8.96, 0.74, 13.31], [11.87, 13.26, 5.91], [12.28, 2.92, 11.22], [11.31, 4.04, 3.98], [9.09, 7.17, 3.52], [11.41, 1.34, 12.89], [0.12, 5.86, 10.62], [13.54, 7.8, 2.98], [11.73, 12.66, 13.94], [14.18, 1.98, 8.99], [1.31, 8.91, 2.81], [4.81, 10.86, 5.66], [14.39, 9.55, 9.83], [4.6, 2.6, 5.72], [2.96, 14.35, 3.55]], "S": [[3.31, 7.8, 3.21], [13.91, 12.45, 5.4], [6.2, 8.9, 5.08], [5.85, 9.34, 0.88], [12.54, 0.79, 5.98], [1.79, 13.05, 0.36], [2.25, 4.84, 10.35], [1.73, 11.11, 3.48], [12.19, 9.0, 9.82], [4.65, 3.15, 11.91], [14.42, 6.18, 1.48], [13.23, 14.48, 2.43], [5.68, 5.15, 9.41], [6.43, 4.03, 6.04], [0.18, 3.66, 7.58], [3.12, 5.55, 6.74], [4.69, 8.68, 8.41], [3.15, 1.78, 0.0], [14.4, 10.76, 7.96]], "Se": [[0.36, 14.42, 8.58], [13.04, 14.23, 12.77], [0.02, 2.47, 11.25], [11.81, 2.11, 9.03], [0.0, 6.62, 4.98], [10.03, 13.78, 0.7], [1.16, 7.75, 9.15], [2.89, 11.63, 8.83], [6.44, 11.85, 7.32], [13.68, 3.21, 3.93], [10.37, 12.72, 4.17], [2.02, 9.42, 0.38], [1.76, 1.05, 5.32], [3.47, 2.09, 8.41]], "Te": [[9.7, 4.58, 13.36], [6.31, 0.52, 5.72], [6.26, 11.22, 11.24], [12.26, 2.84, 0.42], [9.81, 1.91, 3.73], [7.19, 3.17, 0.4], [10.9, 12.52, 8.23], [11.8, 5.46, 11.58], [10.76, 4.73, 6.41], [6.87, 5.93, 3.08], [0.16, 10.94, 11.95], [6.93, 1.11, 9.31], [8.45, 7.01, 13.59], [11.03, 5.99, 2.26], [3.0, 14.35, 11.49], [4.02, 10.14, 12.37], [12.06, 8.87, 14.39], [1.15, 6.82, 12.87], [8.62, 7.87, 8.08], [4.22, 6.09, 14.16], [9.23, 13.52, 11.37], [5.32, 1.2, 3.23], [9.25, 9.62, 2.58], [6.34, 12.22, 3.79], [10.08, 11.15, 12.68], [11.92, 8.84, 5.82], [2.82, 4.02, 2.98], [8.47, 2.78, 11.12], [13.16, 11.12, 0.85], [5.86, 13.37, 14.51]]}}, "density": {"method": "The volume that VASP's r²SCAN+rVV10 gave after the learned potential's quench.", "known_error": "It was about 4% under the measured density in 32 chalcogenide glasses and films.", "g_per_cm3": 4.37}, "thermal_conductivity": {"method": "Calculated by the harmonic theory of Allen and Feldman, in r²SCAN+rVV10 without spin, by our plane-wave PAW DFT code. That relaxed the cell's atoms again at its volume, to 0.003 eV/Å, and found its force constants by perturbation theory, at 300 eV and Γ. They were interpolated to 4×4×4 wavevectors, with the long-ranged forces of the Born charges. A mode's diffusivity sums its couplings to the others by the heat flux, and we gave that sum's delta function a Gaussian's standard deviation of 0.42 meV, which is four spacings of the lower half of the modes. The modes have Bose–Einstein statistics, and the structure is frozen at every temperature. Anharmonicity, the long free paths of sound waves, any electrons' heat and a film's interfaces are left out.", "known_error": "It usually reads low, and it failed its check on changes. For about 35 chalcogenide glasses and films at room temperature, it gave a median of about 0.75 of the measured value, and 0.6 to 1.15 for eight in ten. Most bulk selenides read about 0.7, as did Ge₂Sb₂Te₅, the best-measured film, while one laboratory's films and two Te-rich glasses mostly read high. It followed the changes among bulk Ge–Ga–Se glasses, but among like tellurides it did worse than assuming none. Other temperatures are unchecked, and many such glasses soften or crystallise below 600 K.", "at_300_k_w_per_m_k": 0.136, "along_x_y_and_z_at_300_k_w_per_m_k": [0.127, 0.141, 0.14], "by_temperature_w_per_m_k": {"100 K": 0.123, "150 K": 0.13, "200 K": 0.133, "250 K": 0.135, "300 K": 0.136, "400 K": 0.137, "500 K": 0.137, "600 K": 0.138}}, "dielectric_response": {"method": "Perturbation theory in r²SCAN+rVV10 by our DFT code, on one shifted k-point, with the ions' part from the harmonic modes at Γ. One soft mode can dominate that part in a cell.", "known_error": "These weren't checked against measurements, and defect levels in a quenched cell's gap can inflate them. In 99 chalcogenide cells the electronic constant was a median 6% above that of a method in VASP, and the static one 9%. In this cell, the program warned that the k-points may be too few for this response.", "electronic_dielectric_constant": 9.76, "static_dielectric_constant": 18.8, "mean_born_charges_e": {"Ge": 2.17, "S": -1.86, "Se": -1.54, "Te": -0.78}}, "run_times": ["r²SCAN+rVV10 relaxation, perturbation theory with a field and Allen–Feldman sums in our DFT code (100 atoms): 1,019 s on 16 vCPUs (AMD EPYC)."]}